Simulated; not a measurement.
{"step": "N2H4* + F* → NH2NH* + HF*", "covered_by": "F*, 12 in the cell, or 11.6 a nm²", "face": "Ir(111)", "about": "Part of a network of reactions for the thermal atomic layer deposition of Ir on itself. The slab was cut from the crystal at rev-vdW-DF2's lattice (a = 3.859 Å), and is 11.1 Å thick, with its lowest 67% of atoms held. In rev-vdW-DF2's tests of this slab with Cl, CO and an adatom, a finer k-mesh than the energies' moved an energy of adsorption by up to 0.02 eV (1.0%), a wider cell (where the site was the same) by 0.05 eV (2.3%), and more held layers by 0.06 eV (2.9%), where the percentages are of those energies' mean size.", "method": "Plane-wave PAW DFT in our DFT code. rev-vdW-DF2 made the structures and vibrations, from starts that learned potentials proposed, and r²SCAN+rVV10, optB88-vdW and RPBE are single points on those structures. optB88-vdW is close kin to rev-vdW-DF2, so their agreement shows little. RPBE has no dispersion, so it binds large fragments too weakly, to the slab and to each other. A star marks what is adsorbed. Energies are electronic, with no zero-point energy unless they say so. PET-MAD ran with D3 dispersion. The slab is Ir96, with its lowest 64 atoms held, in a cell of 1.03 nm² by 27.5 Å, with a dipole correction. Its k-mesh is 2×2 shifted for structures and 3×3 shifted for energies, which are extrapolated from a Gaussian smearing of 0.2 eV. Each energy had a search for lower electronic states. rev-vdW-DF2's also tested for a magnet, and the other methods have spin only where it found one. In a bond or a structure the slab's atoms are marked (s) and the layer's (l), and z is from the slab's highest atom under the layer alone. Atoms count as bonded within 1.22 times the sum of their covalent radii plus 0.1 Å, and hollows of different stacking aren't told apart. Wavenumbers are with the slab held still, so by the reduced mass the stretch of a bond to one of its atoms is too low, by up to about half where that atom is much the lighter. The layer is held still too, so the stretch of a heavy atom's bond to one of its light atoms can be several times too low. The layer's copies are spectators, and whatever the equation names is added to them. Every structure has that same count, which stay whole on the slab but are arranged anew, and its energy is taken against the layer alone, as its own search arranged it, which needn't be the lowest way. What is added can squeeze the spectators into the rest of a small cell, which can cost more than on a wide face at this coverage. Only a metal atom that is added, bare or in a complex, may bond to spectators, and not if one of its ligands is their like. Any other bond to one counts as another species, and so as another step. Whether such a layer would form, or last at a process's temperature, isn't tested here. Each reactant and product is at its lowest found, in a cell of its own with the whole layer.", "the_layer_alone_in_rev-vdW-DF2": {"copies_by_their_bonds": {"F to 1 Ir": 12}}, "search": "The learned potential PET-MAD began 18 scans and 40 guesses with the bonds half made, tried tops in 64 further arrangements of the spectators, and refined the lowest. DFT tried 3 of its lowest paths, and a lower one may exist. Moves between sites, of the spectators too, are taken to be faster than the step.", "known_errors": ["Against 15 barriers of small molecules on Ru, Rh, Ir and NiAl, derived from measurements (three are those of functionals that match molecular beams, one of them RPBE), the mean absolute error was 0.41 eV (46% of the mean size) in rev-vdW-DF2, 0.50 (55%) in r²SCAN+rVV10, 0.35 (39%) in optB88-vdW and 0.16 (18%) in RPBE. On average rev-vdW-DF2 put the 7 from the gas 0.56 eV (77%) too low, the 5 splittings on the surface 0.29 eV (31%) too low and the 3 recombinations 0.28 eV (22%) too high. In rev-vdW-DF2, 29 differences between them of over 0.2 eV (0.87 on average) were 58% off, and 86% had the right sign. So rev-vdW-DF2 missed our pass mark (0.2 eV and 25%, with differences under 50% off and 85% right in sign). RPBE met it. Trends between faces are barely tested. No measured case had a halogen, a precursor or a large ligand, or was on Mo or a silicide.", "That check is of clean faces. Among spectators only two values were checked, water's binding among O on Ru and CO's barrier to burning among O on Rh (with 0.44 of a layer, against the measured 0.5), and the mean absolute error was 0.18 eV (20% of the mean size) in rev-vdW-DF2, 0.33 (37%) in r²SCAN+rVV10, 0.18 (21%) in optB88-vdW and 0.27 (30%) in RPBE. These are too few for a pass.", "A lower arrangement may exist. A fragment that is no step's reactant has seldom had such a start.", "Of 161 random states and tops on covered faces, a search twice as long from another seed found one lower by over 0.1 eV for 29 (18%), by 1.12 eV at most, and only a higher one for 25. It found one for 1 of the 2 that had none.", "In 14 random cases with no spin in the narrower cells, VASP's r²SCAN+rVV10 gave the saddles' heights over their two ends within 0.008 eV of this program's on average (1.0% of their mean size), and 0.04 eV at worst."], "outcome": "The top is a saddle that was converged on DFT's forces, with a negative curvature along its mode. DFT relaxations from its two sides gave the structures before and after it. Those could stop at 0.05 eV/Å, so either may be a shelf and no true minimum.", "top_above_the_reactants_eV": {"covered": {"rev-vdW-DF2": 0.65, "r²SCAN+rVV10": 0.66, "optB88-vdW": 0.68, "RPBE": 0.7, "range": "0.05 eV, 7% of their mean size (0.03 eV without RPBE)"}, "clean": {"rev-vdW-DF2": -0.02, "r²SCAN+rVV10": 0.09, "optB88-vdW": -0.02, "RPBE": -0.2}}, "rise_of_the_top_from_the_clean_face_eV": {"rev-vdW-DF2": -1.71, "r²SCAN+rVV10": -2.02, "optB88-vdW": -1.75, "RPBE": -1.05, "range": "0.97 eV, 59% of their mean size (0.31 eV without RPBE)", "signs": "agree"}, "rates": {"about": "By transition-state theory, at kT/h over the highest in free energy of the top and the two sides, with no tunnelling, diffusion or count of equivalent paths. Where two fragments meet, a constant is per site, and is to be multiplied by both coverages. The adsorbate's atoms vibrate harmonically on a rigid slab, with imaginary modes and those under 50 cm⁻¹ raised to that, which understates the entropy of what is loosely bound. They leave out the layer's own vibrations and the entropy of its arrangements. The products apart have no energy here, so no rise to them is counted.", "°C": [200, 300, 400], "forward": {"rev-vdW-DF2_zero_point_change_to_the_top_eV": -0.11, "rev-vdW-DF2_prefactor_over_the_top_at_300_°C_per_s": "9.3e+12", "log10_rate_constant_per_s": {"rev-vdW-DF2": [7.1, 8.2, 9.0], "r²SCAN+rVV10": [7.1, 8.2, 8.9], "optB88-vdW": [6.8, 8.0, 8.8], "RPBE": [6.6, 7.8, 8.6], "range": [0.5, 0.4, 0.4], "range_without_RPBE": [0.3, 0.2, 0.2]}}}, "in_rev-vdW-DF2": {"apart": {"N2H4*": "N to 1 Ir (×2)", "F*": "F to 1 Ir", "NH2NH*": "N to 2 Ir; N to 1 Ir"}, "along_the_path": {"before": {"eV_against_the_top_on_the_structures_mesh": -0.83, "parting_N1–H2_Å": 1.04, "forming_H2–F7_Å": 2.22, "bonded": "N to 1 Ir (×2); F to 1 Ir"}, "top": {"eV_against_the_top_on_the_structures_mesh": 0.0, "parting_N1–H2_Å": 2.01, "forming_H2–F7_Å": 0.98, "bonded": "N to 1 Ir (×2); F to 1 Ir"}, "after": {"eV_against_the_top_on_the_structures_mesh": -0.21, "parting_N1–H2_Å": 2.67, "forming_H2–F7_Å": 1.04, "bonded": "N to 1 Ir (×2); F to 1 Ir"}}, "at_the_top": {"bonds_to_the_slab_Å": {"N1–Ir(s)": [2.03], "N4–Ir(s)": [2.12], "F7–Ir(s)": [2.22]}, "own_bonds_Å": {"N1–H3": 1.04, "N1–N4": 1.46, "N4–H5": 1.04, "N4–H6": 1.04, "H2–F7": 0.98}, "bader_charge_e": 0.21, "bader_charges_e": {"N1": -0.6, "H2": 0.72, "H3": 0.45, "N4": -0.67, "H5": 0.47, "H6": 0.48, "F7": -0.65}, "work_function_eV": {"the_layer_alone": 8.29, "with_it": 7.32}, "wavenumbers_cm-1": "421i 187 211 256 266 303 348 443 561 767 822 854 971 1157 1168 1331 1475 3078 3197 3234 3290", "to_the_nearest_spectators_Å": ["H2–F(l) 1.88", "H5–F(l) 2.02", "H3–F(l) 2.16"], "structure_Å": "N1 0.00 0.00 1.96; H2 -1.98 0.07 2.34; H3 0.58 -0.73 2.40; N4 0.74 1.25 2.01; H5 1.66 1.13 2.48; H6 0.15 1.98 2.45; F7 -2.80 -0.44 2.18; Ir(s) -0.28 -0.46 0.00; Ir(s) 1.06 1.82 -0.01; Ir(s) -3.02 -0.50 -0.03; F(l) -1.76 1.89 1.91; F(l) 2.62 -0.55 1.90; F(l) 1.06 -2.78 1.91"}}, "notes": ["Where a top lies below the reactants or the products, the barrier is only the rise to the higher of those."], "run_times": ["a search for a fragment's layers with the learned potential PET-MAD (118 atoms): 2,085 s on 16 vCPUs (AMD EPYC).", "anneals by molecular dynamics, and relaxations with a learned potential, and not DFT (108 atoms): 127 s on one shared H100.", "relaxations with a learned potential, and not DFT (108 atoms): 1 s on one shared H100.", "rev-vdW-DF2 relaxation of a slab in our DFT code, 4 runs (108 atoms): 71 to 156 s each on 16 vCPUs (AMD EPYC).", "rev-vdW-DF2 single point on a slab in our DFT code, with a search for lower electronic states, 3 runs (108 to 115 atoms): 63 to 706 s each on 16 vCPUs (AMD EPYC, Intel Xeon).", "a search for a fragment's poses with the learned potential PET-MAD (102 atoms): 273 s on 16 vCPUs (AMD EPYC).", "a search for a step's saddles with the learned potential PET-MAD, 2 runs (103 to 115 atoms): 2,239 to 2,792 s each on 16 vCPUs (AMD EPYC).", "a search for a fragment's poses among spectators with the learned potential PET-MAD (114 atoms): 357 s on 16 vCPUs (AMD EPYC).", "rev-vdW-DF2 search for a saddle and its ends in our DFT code, with the learned potential PET-MAD choosing the steps (115 atoms): 3,456 s on 16 vCPUs (Intel Xeon).", "r²SCAN+rVV10 single point on a slab in our DFT code, with a search for lower electronic states, 2 runs (108 to 115 atoms): 305 to 443 s each on 16 vCPUs (AMD EPYC, Intel Xeon).", "optB88-vdW single point on a slab in our DFT code, with a search for lower electronic states, 2 runs (108 to 115 atoms): 67 to 91 s each on 16 vCPUs (AMD EPYC).", "RPBE single point on a slab in our DFT code, with a search for lower electronic states, 2 runs (108 to 115 atoms): 52 to 137 s each on 16 vCPUs (AMD EPYC, Intel Xeon).", "rev-vdW-DF2 force constants of an adsorbate by finite differences in our DFT code, 2 runs (115 atoms): 546 to 1,442 s each on 16 vCPUs (Intel Xeon)."]}